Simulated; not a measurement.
{"formula": "Ca8PdAg2", "space_group": "C2/m", "property": "relaxed structure and formation energy", "method": {"name": "r²SCAN", "program": "dft", "known_error": "On alloys and other crystals with few anions or none in our tests, it missed measured formation enthalpies by 0.05 eV per atom and volumes by 1.5% on average. Its competing phases and elements may have used any of our builds. Put on one zero, their energies agreed within 0.13 meV per atom in nine of ten, but about one magnetic run in fifty ended in another state."}, "notes": ["A learned potential took the relaxation's first steps, and DFT finished it. No distortion of lower symmetry was looked for, except any that an order of spins or orbitals brings, so the crystal may be unstable against one.", "The hull is built from a list of measured and predicted phases of these elements, in the same method. Most of those were relaxed by a learned potential and then loosely by DFT, which in a few left the potential's cell as it was.", "In our tests the cohesive energies of 22 transition metals missed by 0.4 eV per atom on average, and a compound carries its elements' errors in proportion.", "The states at the Fermi level are averaged over about 0.1 eV.", "A label such as Ca1 counts that element's sites, in the structure's order.", "The formation energy is relative to fcc Ca, fcc Pd (ferromagnetic in r²SCAN, unlike the real metal; the moments lower that metal by about 10 meV per Pd atom) and fcc Ag.", "Our list of phases has no other structure of this formula, so none was compared."], "structure": {"cell": {"a": 19.052, "b": 5.205, "c": 7.244, "beta": 106.3}, "sites": [["Ca", "4i", 0.0902, 0, 0.4282], ["Ca", "4i", 0.1607, 0, 0.9666], ["Ca", "4i", 0.291, 0, 0.6828], ["Ca", "4i", 0.4681, 0, 0.1982], ["Pd", "2a", 0, 0, 0], ["Ag", "4i", 0.3146, 0, 0.2822]], "relaxed_in": "r²SCAN", "before_relaxation": {"source": "a calculated one from the Alexandria database", "space_group": "C2/m", "cell": {"a": 18.874, "b": 5.282, "c": 7.231, "beta": 106.54}, "sites": [["Ca", "4i", 0.0912, 0, 0.4314], ["Ca", "4i", 0.1591, 0, 0.9658], ["Ca", "4i", 0.2926, 0, 0.6866], ["Ca", "4i", 0.4709, 0, 0.204], ["Pd", "2a", 0, 0, 0], ["Ag", "4i", 0.3154, 0, 0.2837]]}}, "values": {"formation_energy_eV_per_atom": -0.22, "energy_above_hull_meV_per_atom": 62, "cohesive_energy_eV_per_atom": 2.63, "band_gap_eV": 0.0, "states_at_fermi_level_per_eV_per_atom": 0.85, "unenhanced_sommerfeld_coefficient_mJ_per_K2_per_mol_of_atoms": 2.01, "density_g_per_cm3": 3.1, "volume_Å3_per_atom": 31.34, "magnetic_order": "none", "dimensions_of_bonding": 3, "is_polar": false, "nearest_neighbours_Å": {"Ca–Ag": 3.06, "Ca–Pd": 3.1}, "neighbours": {"Ca1": "1 Pd at 3.10 Å, 2 Ag at 3.51 Å and 8 Ca at 3.58 to 3.94 Å", "Ca2": "1 Pd at 3.14 Å, 3 Ag (1 at 3.17 and 2 at 3.27 Å) and 7 Ca at 3.55 to 3.94 Å", "Ca3": "3 Ag (1 at 3.06 and 2 at 3.34 Å) and 8 Ca at 3.57 to 3.75 Å", "Ca4": "2 Pd at 3.11 Å, 1 Ag at 3.15 Å and 5 Ca (1 at 3.42, 2 at 3.55 and 2 at 3.58 Å)", "Pd": "8 Ca (2 at 3.10, 4 at 3.11 and 2 at 3.14 Å) [cube]", "Ag": "9 Ca at 3.06 to 3.51 Å"}, "lowest_mixture_of_other_formulas": [{"formula": "Ca3Ag", "space_group": "Pnma", "share_of_atoms": 0.591, "formation_energy_eV_per_atom": -0.178, "structure_is_by_analogy": true}, {"formula": "Ca5Pd2", "space_group": "C2/c", "share_of_atoms": 0.318, "formation_energy_eV_per_atom": -0.484, "structure_is_from": "the Materials Project"}, {"formula": "Ca5Ag3", "space_group": "I4/mcm", "share_of_atoms": 0.091, "formation_energy_eV_per_atom": -0.257, "structure_is_from": "the Materials Project"}], "energy_above_that_mixture_meV_per_atom": 62}, "notes_on_the_results": {"notes": ["No lower state came from starting with parallel or opposed spins."]}, "run_times": {"relaxation_and_ground_state": ["The learned potential PET-MAD, first guess at the structure, which DFT may not use (11 atoms): 15 s on 4 vCPUs (AMD EPYC).", "r²SCAN single point, 2 runs (11 atoms): 17 s (120 k-points, light settings) and 45 s (36 k-points, spin-polarised) on 4 vCPUs (AMD EPYC).", "r²SCAN single point, 10 runs (11 atoms): from 13 s to 53 s (both of those: 120 k-points, spin-polarised, light settings) on 16 vCPUs (AMD EPYC), summing to 4.0 min.", "r²SCAN relaxation (11 atoms, 135 k-points, 5 steps): 18 s on 16 vCPUs (AMD EPYC).", "r²SCAN single point with band energies (11 atoms, 144 k-points, bands at 218 k-points): 20 s on 16 vCPUs (AMD EPYC).", "Together these used 79 vCPU-minutes."]}}